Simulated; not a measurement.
{"property": "binding of a point defect to a dislocation", "host": "SiC", "host_structure": "4H", "dislocation": "basal 30° Shockley partial", "burgers_vector": "1/3⟨1-100⟩, 1.78 Å long", "line": "⟨11-20⟩", "glide_plane": "(0001)", "core": "C core", "form": "glide set, with its core atoms paired along the line", "defect": "interstitial Ni", "series": ["Interstitials at the basal 30° Shockley partial (C core) in 4H-SiC, by defect", "Interstitial Ni at the dislocations of 4H-SiC, by dislocation"], "definition": "The defect's energy in the perfect crystal less that at its best place found at the core, each over the same cell without it, so that a positive value means attraction. The defect is defined by the atoms added and removed, and may take any shape. The main value has the Fermi level at the middle of each method's own gap, and on each side the charge that HSE06 makes stable there, among those found. The cores' own bands keep their filling.", "cell": "A periodic cell of 896 atoms, 12.3 Å long along the line, has two straight dislocations of opposite sign, joined by a ribbon of single Shockley stacking fault. Each lies 17 Å from the nearest other, and the cell was strained to cancel its mean stress, except along the line. The two cores are chemically unlike. One dislocation takes the defect.", "method": "Plane-wave PAW DFT in our DFT code, at 0 K, with no vibrations or spin–orbit coupling. Every run has a cutoff of 330 eV (the middle of its fade, and below the program's default for many elements) and Gaussian smearing of 0.01 eV. r²SCAN relaxed the structures, at its own lattice. The values in HSE06 and a dielectric-dependent r²SCAN hybrid (15.1% exact exchange, which is 1/ε∞ in r²SCAN) are single points on those. Each supercell's energy follows our DFT code's search for lower electronic states, magnetic ones included. The reference is a perfect supercell of 896 atoms with the same length along the line. Forces are under 0.02 eV/Å, at the k-point (¼, ¼, ¼). Charged cells have Kumagai and Oba's correction, with r²SCAN's static permittivity (a mean of 10.0), and the two cells are aligned by the potential at the atoms farthest from the cores. A charge counts only where our own test finds its carriers bound to the defect, and not spread through the cell or along a core. A carrier that only a hybrid's own relaxation would trap is missed.", "search": "At the core the learned potential PET-OMat made 96 relaxations, from unlike hollows and other places and from random leaps. At each charge of the main search another learned potential relaxed 76 starts. In 184 more in all, the interstitial had changed places with a near atom. DFT relaxed 19 structures: the lowest of those, and at other charges its own lowest. The perfect crystal was searched likewise, with 9 in DFT.", "known_errors": "This kind of calculation missed its small check against measurements. In Si, r²SCAN binds neutral O 44% and neutral B 90% more strongly than measured, and neutral Au 53% more weakly, though measurements average over sites. A weaker check of sites, mostly against images of nitride alloys, passed with 9 of 10: in eight cases in GaN, AlN and diamond (four from one experiment) r²SCAN puts the solute on the observed side of the core, as its size alone would, and in GaN it picks the dislocation that gathers more Al, but not the one that gathers more Mg. Binding energies in other hosts, and the charge levels, are unchecked. In 15 repeats, a cell with 1.8 times the atoms changed r²SCAN's binding by 0.025 eV (3%) on average, and by up to 0.08 eV (20%) for a charged dopant in GaAs. In 5, a longer line changed it by 0.016 eV (1%) on average. In 29 random cases, two searches from different seeds, one twice as wide and neither with exchanges of atoms, gave main values within 0.05 eV in 25. For a vacancy and an interstitial in SiC they differed by 0.6 and 0.7 eV (19 and 66%). In 6 cases the energy at some charge differed by over 0.1 eV, so the other charges and the levels are less sure. On 67 bindings in 14 semiconductors, r²SCAN in VASP differed by 0.024 eV (2%) on average, and at most by 0.18 eV (43%), for Cu in InP. That leaves out five in which VASP ended in another spin state, and those in which it gave no value. In 58 tests of r²SCAN, PBEsol and RPBE on small cells, these settings gave forces within 0.5% of those at 600 eV with the default cores.", "doubts": ["Some of these results are doubtful; see the notes after them."], "charge": {"at_the_core": 0, "in_the_perfect_crystal": 0}, "binding_energy_eV": {"r²SCAN": 1.9, "HSE06": 1.71, "dielectric-dependent r²SCAN hybrid": 1.91}, "agreement": "All find attraction. They span 0.20 eV, or 11% of their mean size.", "by_charge": {"+2": {"r²SCAN at the core": "changes the other dislocation's bonds, probably by passing carriers to it", "r²SCAN in the perfect crystal": "6 C + 6 Si at 2.09–2.56 Å, 2.0 μB, and metastable, as freeing carriers to a band gains 0.13 eV"}, "+1": {"r²SCAN at the core": "4 C + 4 Si at 1.91–2.38 Å, 1.0 μB", "r²SCAN in the perfect crystal": "4 C + 5 Si at 1.90–2.36 Å, 1.0 μB", "binding_eV": {"r²SCAN": 1.8, "HSE06": 1.51}}, "0": {"r²SCAN at the core": "3 C + 1 Si at 1.85–2.15 Å, 0.0 μB", "r²SCAN in the perfect crystal": "4 C + 6 Si at 1.98–2.27 Å, 0.0 μB", "binding_eV": {"r²SCAN": 1.9, "HSE06": 1.71}}, "−1": {"r²SCAN at the core": "3 C + 3 Si at 1.90–2.27 Å, 1.0 μB", "r²SCAN in the perfect crystal": "not calculated"}, "−2": {"r²SCAN at the core": "3 C + 4 Si at 1.94–2.39 Å, 0.0 μB", "r²SCAN in the perfect crystal": "leaves electrons in a band"}}, "charge_levels": {"about": "Transitions between the charges that count, in eV above the perfect crystal's valence edge, so with no shallow, hydrogen-like ones. HSE06 has only the charges that r²SCAN makes stable in or near its gap, at the core or in the crystal. The core's are given only within the window in which the clean core stays neutral, as judged by the clean array's bands and by opening a bond to trap two carriers. Here it's narrowed by a deeper trap, which separate runs found by relaxing a guest's charged form without the guest.", "r²SCAN": {"crystal's_gap": 2.61, "in_the_perfect_crystal": {"+1/0": 0.23}, "window": [0.44, 1.7], "at_the_core": "none found", "binding_eV_with_the_Fermi_level_at_the_window's_ends": [1.9, 1.9]}, "HSE06": {"crystal's_gap": 3.14, "in_the_perfect_crystal": {"+2/+1": 0.38, "+1/0": 0.7}, "window": [0.46, 2.39], "at_the_core": {"+1/0": 0.5, "0/−1": 2.27, "−1/−2": 2.32}, "binding_eV_with_the_Fermi_level_at_the_window's_ends": [1.51, 1.91]}}, "by_place": {"about": "r²SCAN's binding at each unlike place that it relaxed, with the charge 0 there and in the perfect crystal.", "columns": ["x from the core's middle (Å)", "y", "the clean site's volume (% over the crystal's)", "nearest atoms", "binding (eV)"], "rows": [[1.0, 0.8, 3.8, "3 C + 1 Si at 1.85–2.15 Å", 1.9], [0.1, 0.8, 0.1, "4 C + 4 Si at 1.93–2.41 Å", 1.72], [-1.5, 0.8, 4.5, "4 C + 2 Si at 1.85–2.29 Å", 1.52], [-0.3, -0.4, 3.3, "3 C + 3 Si at 1.90–2.27 Å", 1.48], [0.2, 1.5, 4.7, "3 C + 4 Si at 1.95–2.39 Å", 0.92], [-0.3, -0.6, 3.3, "4 C + 5 Si at 2.09–2.53 Å", 0.78], [0.6, -0.9, 2.3, "3 C + 5 Si at 1.98–2.45 Å", 0.77]]}, "structures_in_r²SCAN": {"about": "Of the main states. Atoms are given in Å from the guest, with z along the line, and at the core y normal to (0001). The crystal's nearest neighbours are 1.89 Å apart. An interstitial's clean site is the six nearest atoms of the clean cell. A Löwdin charge depends on its basis, and suits only a comparison of the two places.", "clean_core": {"period_ang": 6.16, "in_6.16_ang_of_line": {"rings_of_3_4_5_or_7_atoms": {"5": 3}, "atoms_without_their_four_usual_neighbours": {"C bonded to 1 C and 3 Si": 2}}, "shortest_and_longest_bonds_ang": {"Si–C": [1.81, 1.98], "C–C": [1.74, 1.74]}, "least_and_greatest_bond_angle_deg": [89, 128]}, "at_the_core": {"ang_from_the_core's_middle": 1.3, "side": "away from the extra half-plane (stretched)", "clean_site's_Voronoi_volume_percent_over_the_crystal's": 3.8, "electron's_potential_energy_at_the_clean_site_over_the_far_atoms'_eV": -0.21, "nearest_atoms": "3 C + 1 Si at 1.85–2.15 Å", "host_atoms_that_moved_over_0.3_bonds": 2, "Lowdin_charge_e": 0.8, "moment_added_to_the_cell_muB": 0.0, "atoms": ["Ni 0.00 0.00 0.00", "C -0.99 -1.25 -0.95", "C 1.44 -1.18 0.47", "C 0.32 1.40 1.38", "Si 0.51 -0.62 1.99", "Si -0.04 -0.51 -2.28", "C 0.21 1.39 -1.87", "Si 1.24 2.01 -0.22", "Si -1.53 2.02 1.15", "Si -2.65 -0.49 -0.71", "C -2.46 1.41 -0.48", "Si 3.14 -0.46 0.12", "C -1.08 -1.27 2.80", "Si -1.56 2.06 -2.00", "C 3.04 1.43 -0.09", "Si -1.01 -3.07 -0.97"]}, "in_the_perfect_crystal": {"nearest_atoms": "4 C + 6 Si at 1.98–2.27 Å", "host_atoms_that_moved_over_0.3_bonds": 0, "Lowdin_charge_e": 0.68, "moment_added_to_the_cell_muB": 0.0, "relaxation_volume_from_the_cell's_pressure_ang3": 8.6, "atoms": ["Ni 0.00 0.00 0.00", "C 1.87 0.64 0.00", "C -0.94 0.64 1.62", "C -0.94 0.64 -1.62", "C 0.00 -2.00 0.00", "Si 0.92 1.29 1.60", "Si 0.92 1.29 -1.60", "Si -1.85 1.29 0.00", "Si 1.84 -1.33 0.00", "Si -0.92 -1.33 1.59", "Si -0.92 -1.33 -1.59"]}}, "notes_on_the_results": {"doubts": ["Atoms over two bonds from the defect moved by up to 0.5 Å, so the core has shifted or been rebuilt, and the value holds for one defect in each 12 Å of line."]}, "run_times": ["r²SCAN relaxation of the host alone in the dipole's cell, with a search for lower electronic states, in our DFT code (896 atoms): 552 s on 32 vCPUs (AMD EPYC).", "a search of a defect's sites and shapes, with the learned potential PET-OMat, 2 runs (896 atoms): 393 to 459 s each on 16 vCPUs (AMD EPYC, Intel Xeon).", "r²SCAN relaxation of the defect in the dipole's cell, with a search for lower electronic states, in our DFT code, 19 runs (897 atoms): 1,126 to 5,341 s each on 32 vCPUs (AMD EPYC, Intel Xeon).", "relaxations with a learned potential, and not DFT, 16 runs (897 atoms): 12 to 41 s each on one shared H100.", "r²SCAN relaxation of the host after the guest has left, in the dipole's cell, with a search for lower electronic states, in our DFT code, 4 runs (896 atoms): 569 to 824 s each on 32 vCPUs (AMD EPYC).", "HSE06 single point of the defect in the dipole's cell, with a search for lower electronic states, in our DFT code, 4 runs (897 atoms): 86 to 135 s each on one H100.", "HSE06 single point of the host alone in the dipole's cell, with a search for lower electronic states, in our DFT code (896 atoms): 57 s on one H200.", "r²SCAN relaxation of carriers that the clean core traps, in the dipole's cell, with a search for lower electronic states, in our DFT code, 2 runs (896 atoms): 652 to 792 s each on 32 vCPUs (AMD EPYC).", "HSE06 single point of carriers that the clean core traps, in the dipole's cell, with a search for lower electronic states, in our DFT code (896 atoms): 57 s on one H200.", "dielectric-dependent r²SCAN hybrid single point of the defect in the dipole's cell, with a search for lower electronic states, in our DFT code (897 atoms): 184 s on one H100.", "dielectric-dependent r²SCAN hybrid single point of the host alone in the dipole's cell, with a search for lower electronic states, in our DFT code (896 atoms): 78 s on one H200.", "r²SCAN relaxation of the host alone in the perfect supercell, with a search for lower electronic states, in our DFT code (896 atoms): 455 s on 32 vCPUs (AMD EPYC).", "r²SCAN relaxation of the defect in the perfect supercell, with a search for lower electronic states, in our DFT code, 9 runs (897 atoms): 999 to 2,860 s each on 32 vCPUs (AMD EPYC).", "HSE06 single point of the defect in the perfect supercell, with a search for lower electronic states, in our DFT code, 3 runs (897 atoms): 79 to 128 s each on one H200.", "HSE06 single point of the host alone in the perfect supercell, with a search for lower electronic states, in our DFT code (896 atoms): 61 s on one H200.", "dielectric-dependent r²SCAN hybrid single point of the defect in the perfect supercell, with a search for lower electronic states, in our DFT code (897 atoms): 96 s on one H200.", "dielectric-dependent r²SCAN hybrid single point of the host alone in the perfect supercell, with a search for lower electronic states, in our DFT code (896 atoms): 88 s on one H100."]}